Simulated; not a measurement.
{"step": "Al(N(CH3)2)(Cp)* → Al(N(CH3)2)* + (Cp)*", "abbreviations": {"Cp": "cyclopentadienyl, C5H5"}, "face": "D0₂₃-ZrAl₃(110)", "about": "Part of a network of reactions for the thermal atomic layer deposition of ZrAl3 on itself. The slab was cut from the crystal at rev-vdW-DF2's lattice (a = 4.007, c = 17.296 Å), and is 8.6 Å thick, with its lowest 57% of atoms held and Al outermost. In rev-vdW-DF2 it had the lowest surface energy of 26 endings of 5 low-index faces that aren't polar, each in its smallest cell, at chemical potentials midway between those of the film's equilibria with its two neighbouring solids. In rev-vdW-DF2's tests of this slab with Cl, CO and an adatom, a finer k-mesh than the energies' moved an energy of adsorption by up to 0.03 eV (1.9%), a wider cell (where the site was the same) by 0.01 eV (0.7%), and more held layers by 0.05 eV (3.6%), where the percentages are of those energies' mean size. The film is taken to be this form of the crystal, though it may grow in another, or be amorphous.", "method": "Plane-wave PAW DFT in our DFT code. rev-vdW-DF2 made the structures and vibrations, from starts that learned potentials proposed, and r²SCAN+rVV10, optB88-vdW and RPBE are single points on those structures. optB88-vdW is close kin to rev-vdW-DF2, so their agreement shows little, and RPBE has no dispersion, so it binds large fragments too weakly. A star marks what is adsorbed. Each fragment is alone in its cell on a clean face, where a film that grows is crowded and rough. Energies are electronic, with no zero-point energy unless they say so. The slab is Al66Zr18, with its lowest 48 atoms held, in a cell of 1.47 nm² by 25 Å, with a dipole correction. Its k-mesh is 2×2 shifted for structures and 3×3 shifted for energies, which are extrapolated from a Gaussian smearing of 0.2 eV. Each energy had a search for lower electronic states. rev-vdW-DF2's also tested for a magnet, and the other methods have spin only where it found one. Wavenumbers are with the slab held still, so by the reduced mass the stretch of a bond to one of its atoms is too low, by up to about half where that atom is much the lighter. Reactants and products are each at their lowest found, and apart, from runs that aren't among those timed here. Atoms count as bonded within 1.22 times the sum of their covalent radii plus 0.1 Å, and hollows of different stacking aren't told apart.", "search": "The learned potential PET-MAD began 32 scans, and refined the lowest, which it also tried at 24 other places. Another learned potential climbed from 32 copies of the lowest tops. DFT tried 3 of the lowest paths, and a lower one may exist. Moves between sites and conformers are taken to be faster than the step. One calculator jumped between all these structures, which is the likely cause of any warning on its trajectory's energy.", "known_errors": ["Against 15 barriers of small molecules on Ru, Rh, Ir and NiAl, derived from measurements (three are those of functionals that match molecular beams, one of them RPBE), the mean absolute error was 0.41 eV (46% of the mean size) in rev-vdW-DF2, 0.50 (55%) in r²SCAN+rVV10, 0.35 (39%) in optB88-vdW and 0.16 (18%) in RPBE. On average rev-vdW-DF2 put the 7 from the gas 0.56 eV (77%) too low, the 5 splittings on the surface 0.29 eV (31%) too low and the 3 recombinations 0.28 eV (22%) too high. In rev-vdW-DF2, 29 differences between them of over 0.2 eV (0.87 on average) were 58% off, and 86% had the right sign. So rev-vdW-DF2 missed our pass mark (0.2 eV and 25%, with differences under 50% off and 85% right in sign). RPBE met it. Trends between faces are barely tested. No measured case had a halogen, a precursor or a large ligand, or was on Mo or a silicide.", "In all 26 whole reactions that were checked against tabulated enthalpies (of metal halides, carbonyls and RuO₄), all four methods put the way from the gaseous precursor to the film too far uphill, by a mean 1.6 to 1.9 eV a molecule (47% to 57% of the mean size). Their spread doesn't show this error, and how it's shared among the steps is unknown.", "A random 162 steps were searched again on PET-MAD alone, about three times as hard and from another seed. In rev-vdW-DF2 its top was over 0.1 eV lower (about 14% of a typical barrier) in 24, and that much higher in 11. Only 10 of the lower ones were converged saddles that lead to the products, and those were at most 0.5 eV lower.", "As a test of the program alone, VASP made r²SCAN+rVV10 single points on the same structures for 1099 steps of smaller fragments without spin. Its barriers differed from our DFT code's by a mean 0.004 eV (0.6% of their mean size), and by at most 0.03."], "outcome": "The top is a saddle that was converged on DFT's forces, with a negative curvature along its mode. DFT relaxations from its two sides gave the structures before and after it. Those could stop at 0.05 eV/Å, so either may be a shelf and no true minimum.", "top_above_the_reactants_eV": {"rev-vdW-DF2": 0.54, "r²SCAN+rVV10": 0.64, "optB88-vdW": 0.55, "RPBE": 0.51, "range": "0.13 eV, 23% of their mean size (0.10 eV without RPBE)"}, "reaction_energy_eV": {"rev-vdW-DF2": 0.43, "r²SCAN+rVV10": 0.43, "optB88-vdW": 0.43, "RPBE": 0.29, "range": "0.14 eV, 35% of their mean size (0.00 eV without RPBE)", "signs": "agree"}, "rates": {"about": "By transition-state theory, at kT/h over the highest in free energy of the top and the two sides, with no tunnelling, diffusion or count of equivalent paths. Where two fragments meet, a constant is per site, and is to be multiplied by both coverages. The adsorbate's atoms vibrate harmonically on a rigid slab, with imaginary modes and those under 50 cm⁻¹ raised to that, which understates the entropy of what is loosely bound.", "°C": [200, 300, 400], "forward": {"rev-vdW-DF2_zero_point_change_to_the_top_eV": -0.04, "rev-vdW-DF2_prefactor_over_the_top_at_300_°C_per_s": "6.2e+12", "log10_rate_constant_per_s": {"rev-vdW-DF2": [7.4, 8.4, 9.1], "r²SCAN+rVV10": [6.5, 7.6, 8.4], "optB88-vdW": [7.4, 8.4, 9.1], "RPBE": [7.8, 8.7, 9.4], "range": [1.3, 1.1, 1.0], "range_without_RPBE": [0.9, 0.8, 0.7]}}, "backward": {"rev-vdW-DF2_zero_point_change_to_the_top_eV": -0.03, "rev-vdW-DF2_prefactor_over_the_top_at_300_°C_per_s": "3.9e+12", "log10_rate_constant_per_s": {"rev-vdW-DF2": [11.7, 11.8, 12.0], "r²SCAN+rVV10": [10.7, 11.1, 11.3], "optB88-vdW": [11.7, 11.9, 12.0], "RPBE": [10.5, 10.9, 11.2], "range": [1.2, 1.0, 0.8], "range_without_RPBE": [1.0, 0.8, 0.7]}}}, "in_rev-vdW-DF2": {"apart": {"Al(N(CH3)2)(Cp)*": "Al to 4 Al and 1 Zr; N to 1 Al; C to 1 Al", "Al(N(CH3)2)*": "Al to 5 Al; N to 1 Al", "(Cp)*": "C to 1 Al (×2)"}, "along_the_path": {"before": {"eV_against_the_top_on_the_structures_mesh": -0.58, "parting_Al1–C11_Å": 2.5, "bonded": "Al to 4 Al and 1 Zr; N to 1 Al; C to 1 Al"}, "top": {"eV_against_the_top_on_the_structures_mesh": 0.0, "parting_Al1–C11_Å": 2.78, "bonded": "Al to 4 Al and 1 Zr; N to 1 Al; C to 1 Al (×2)"}, "after": {"eV_against_the_top_on_the_structures_mesh": -0.03, "parting_Al1–C11_Å": 3.29, "bonded": "Al to 3 Al and 1 Zr; N to 1 Al; C to 1 Al (×2)"}}, "at_the_top": {"bonds_to_the_slab_Å": {"Al1–Zr(s)": [2.65], "Al1–Al(s)": [2.7, 2.71, 3.02, 3.15], "N6–Al(s)": [2.13], "C17–Al(s)": [2.36], "C19–Al(s)": [2.27]}, "own_bonds_Å": {"Al1–N6": 1.94, "C2–N6": 1.48, "N6–C7": 1.48, "C11–C13": 1.41, "C13–C15": 1.41, "C15–C17": 1.42, "C11–C19": 1.44, "C17–C19": 1.46}, "bader_charge_e": -1.18, "bader_charges_e": {"Al1": 0.52, "C2": 0.3, "N6": -1.5, "C7": 0.29, "C11": -0.16, "C13": -0.05, "C15": -0.06, "C17": -0.34, "C19": -0.38}, "work_function_eV": {"clean": 4.21, "with_it": 3.59}, "d_band_centre_of_the_bonded_atoms_when_clean_eV": 1.24, "largest_move_of_a_slab_atom_Å": 0.21, "wavenumbers_cm-1": "58i 56 66 78 81 109 125 169 180 206 217 234 243 256 261 344 389 525 572 579 680 718 745 764 814 837 866 889 961 987 1020 1031 1054 1072 1086 1097 1130 1207 1228 1303 1338 1383 1397 1409 1415 1420 1432 1435 1451 2888 2893 2943 2953 2962 2990 3032 3071 3095 3112 3127", "structure_Å": "Al1 0.00 0.00 1.06; C2 1.72 -1.76 2.69; H3 1.57 -1.33 3.70; H4 2.03 -2.82 2.81; H5 2.54 -1.23 2.19; N6 0.48 -1.68 1.89; C7 -0.61 -2.40 2.59; H8 -0.76 -1.99 3.60; H9 -1.55 -2.31 2.02; H10 -0.36 -3.47 2.69; C11 0.45 2.16 2.75; H12 -0.16 1.33 3.13; C13 1.85 2.29 2.88; H14 2.55 1.51 3.16; C15 2.19 3.62 2.58; H16 3.20 4.04 2.60; C17 1.02 4.33 2.21; H18 0.88 5.42 2.28; C19 -0.10 3.40 2.28; H20 -1.13 3.71 2.46; Zr(s) 0.23 0.40 -1.55; Al(s) -0.39 2.83 0.10; Al(s) -2.39 0.85 0.15; Al(s) 2.80 -0.12 -0.37; Al(s) 0.79 -2.30 -0.12; Al(s) 1.75 4.88 0.03"}}, "run_times": ["a search for a fragment's poses with the learned potential PET-MAD (104 atoms): 1,023 s on 16 vCPUs (AMD EPYC).", "a search for a step's saddles with the learned potential PET-MAD (104 atoms): 1,341 s on 16 vCPUs (AMD EPYC).", "rev-vdW-DF2 search for a saddle and its ends in our DFT code, with the learned potential PET-MAD choosing the steps, 2 runs (104 atoms): 157 to 3,024 s each on 16 vCPUs (AMD EPYC, Intel Xeon).", "rev-vdW-DF2 relaxation of a slab in our DFT code (84 atoms): 34 s on 16 vCPUs (Intel Xeon).", "rev-vdW-DF2 single point on a slab in our DFT code, with a search for lower electronic states, 3 runs (84 to 104 atoms): 63 to 276 s each on 16 vCPUs (AMD EPYC, Intel Xeon).", "r²SCAN+rVV10 single point on a slab in our DFT code, with a search for lower electronic states, 2 runs (84 to 104 atoms): 99 to 154 s each on 16 vCPUs (AMD EPYC).", "optB88-vdW single point on a slab in our DFT code, with a search for lower electronic states, 2 runs (84 to 104 atoms): 46 to 56 s each on 16 vCPUs (AMD EPYC).", "RPBE single point on a slab in our DFT code, with a search for lower electronic states, 2 runs (84 to 104 atoms): 31 to 35 s each on 16 vCPUs (AMD EPYC).", "searches for saddles and their ends with a learned potential, and not DFT (104 atoms): 45 s on one shared H100.", "rev-vdW-DF2 force constants of an adsorbate by finite differences in our DFT code, 4 runs (104 atoms): 528 to 893 s each on 16 vCPUs (AMD EPYC, Intel Xeon)."]}